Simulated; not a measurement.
{"formula": "Mn2Au6Ga", "space_group": "P4_2/mnm", "property": "magnetocrystalline anisotropy and orbital moments", "method": {"name": "r²SCAN with spin–orbit coupling, in the projected form, by second variation, summed by tetrahedra, without the spins' canting", "program": "dft", "known_error": "On 20 ferromagnetic metals in our tests, given their measured structures and orders, it had the measured easy direction for 16 and the anisotropy constant within a factor of two for 10, but another order can reverse its sign. r²SCAN has no unique form for spins that can tilt. On 60 random magnets with small cells, in the DFT code but with smearing, older PAW data and coarser k-meshes, the spin–orbit part in its multicollinear form, which we trust less, differed from the projected form's by a median of 21%, and had the other sign for 6."}, "notes": ["These values belong to the calculated collinear order, which may well not be the real one, and another order would have others.", "With so heavy an element, second variation can be a third off a self-consistent result.", "The anisotropy is for 0 K, and includes the dipolar energy. We haven't tested the orbital moments against measurements.", "An element's sites are numbered as they come in the structure.", "The remaining notes are on the crystal's structure and ground state.", "r²SCAN can give a metal moments that are too large, or that the real one lacks, and can choose the wrong order."], "caution": "Some of these results are doubtful; see the notes after them.", "structure": {"cell": {"a": 8.452, "c": 4.22}, "sites": [["Mn", "4f", 0.3065, 0.3065, 0], ["Au", "4g", 0.3639, 0.6361, 0], ["Au", "8i", 0.0218, 0.6745, 0], ["Ga", "2a", 0, 0, 0]], "relaxed_in": "r²SCAN", "starting_structure": "a calculated one from the Alexandria database"}, "values": {"anisotropy_constant_MJ_per_m3": -0.091, "anisotropy_energy_meV_per_magnetic_atom": -0.043, "easy_plane_at_right_angles_to": "c", "direction_is_clear_of_the_k_point_error": false, "spin_magnetisation_T": 0.68, "orbital_moments_μB": {"spins along c": {"Mn": -0.004, "Au1": 0.017, "Au2": 0.014}, "spins along a": {"Mn": -0.007, "Au1": 0.011, "Au2": 0.017}}}, "ground_state": {"method": "r²SCAN", "program": "dft", "energy_above_hull_meV_per_atom": 31, "magnetic_order": "ferromagnetic", "kind_of_order_is_decided_in_this_method": false}, "notes_on_the_results": {"notes": ["Spin–orbit coupling is added to the collinear state by second variation. In r²SCAN the spin moments within atomic spheres are Mn 4.25, Au1 0.04, Au2 0.05 μB.", "The spins come out lying in the plane at right angles to c. Along c they cost 0.043 meV per magnetic atom more, so K = −0.091 MJ/m³, to within about 0.075 from the k-points and how they are summed. K is too near its error, so which direction is easier isn't settled.", "In meV per magnetic atom, the energy along a less that along c is made of −0.043 from spin–orbit coupling in second variation with smearing, −0.007 from removing the smearing and +0.008 from the dipolar fields between the atoms (without a sample's shape). Half the change in each element's spin–orbit energy is Mn +0.001, Au −0.091, Ga −0.002. That splits what two elements cause together equally between them, and would add up to the first part if second order were exact. Here the shares add up to −0.092, which is far from it, so they are at best a rough guide to which element causes the anisotropy.", "Orbital moments are means over a site's atoms, projected on orthogonalised (Löwdin) atomic orbitals, in second variation, and positive where parallel to the atom's spin.", "The anisotropy field 2|K|/M would be 0.335 T, but no field, magnetic hardness or energy product is given as a value, since K's sign isn't settled.", "The dipolar part is summed over the spin density of the run without spin–orbit coupling. It leaves out each atom's field on itself, taking an atom to be all the points that lie nearest to it. With touching spheres as the atoms, it would be +0.007 meV per magnetic atom, in place of +0.008.", "In its projected form, r²SCAN sees the spin density only along the direction that is being tested, so a tilt of the spins away from that direction has no exchange field. Symmetry lets the spins cant when they lie along some of these directions. The projected form leaves out the energy of that canting, which can exceed the whole anisotropy, and reverse its sign.", "By the DFT code's own check, second variation's spin–orbit part may be off even in sign, through terms of higher order in the coupling or too coarse a k-mesh.", "The finest k-mesh has 6,075 points. The directions' energies are summed on it by tetrahedra, which have no smearing but converge more slowly with the k-mesh. The density, the spin and orbital moments and the elements' shares have a Gaussian smearing of 0.1 eV. The PAW data and the cutoff, of 528 eV, are the defaults of the DFT code.", "The remaining notes are on the crystal's structure and ground state.", "The magnetic order is undecided, since the lowest states are too close to rank with confidence."]}, "run_times": {"this_property": ["r²SCAN single point (18 atoms, 225 k-points, spin-polarised): 27 s on 8 vCPUs (Intel Xeon).", "NumPy and SciPy, dipolar sum over the spin density: 9 s on 8 vCPUs (Intel Xeon).", "r²SCAN single point with force-theorem magnetic anisotropy, continued from the converged state, 2 runs (18 atoms, 225 k-points, spin-polarised): 6.0 min (1,800-point k-mesh for the non-self-consistent bands) and 13 min (6,075-point k-mesh for the non-self-consistent bands) on 8 vCPUs (Intel Xeon).", "Together these used 2.6 vCPU-hours."]}}